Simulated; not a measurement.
{"series": "Responses to fields and strains: ZnO with 8 X on cation sites, in a cell of 48 formula units, stress-free", "what_changes": "the element X", "about": "These values are gathered from the members' own records, and the series may have further members that aren't given here. A pair of members is compared in the methods that have both. The methods disagree on it if two put it in opposite orders, each by more than any stated margin, and it's otherwise too close to tell if one is within that margin. Signs are counted likewise. A percentage is null where the mean size is within the margin. Agreement between methods doesn't show that they're right.", "quantities": [{"quantity": "the wurtzite phase's static permittivity along c", "methods_and_checks": ["DFT, for one domain at 0 K, from structures that the learned potential PET-MAD proposed. Each functional has its own relaxations. Against measurements, the static permittivity of stress-free cells in r²SCAN+rVV10 had errors of +12 to +18% (2 values) in ZnO and its alloys."], "members": [{"member": "Mg", "r²SCAN+rVV10": 8.8, "r²SCAN": 8.92, "PBEsol": 9.79, "LDA": 9.17, "HSE06": 8.53}, {"member": "Be", "r²SCAN+rVV10": 9.43, "r²SCAN": 9.61, "PBEsol": 10.32, "LDA": 9.64, "HSE06": 9.34}, {"member": "Ca", "r²SCAN+rVV10": 9.85, "r²SCAN": 9.96, "PBEsol": 10.7, "LDA": 10.09, "HSE06": 9.47}, {"member": "Sr", "r²SCAN+rVV10": 10.2, "r²SCAN": 10.36, "PBEsol": 11.22, "LDA": 10.55, "HSE06": 9.93}, {"member": "Cd", "note": "Its own record lists a doubt. In PBEsol and LDA the wurtzite phase's gap is under 0.6 eV, where a functional's error in the gap can weigh heavily on the responses.", "r²SCAN+rVV10": 10.21, "r²SCAN": 10.32, "PBEsol": 11.97, "LDA": 11.18, "HSE06": 9.49}, {"member": "Mn", "note": "No value in r²SCAN+rVV10. Its gap is under 0.3 eV, so no response was calculated.", "HSE06": 9.19}, {"member": "Co", "note": "No value in r²SCAN+rVV10. Its gap is under 0.3 eV, so no response was calculated. Its own record lists a doubt. In the wurtzite phase the DFT code warned of lower_energy_magnetic_state.", "HSE06": 8.92}], "agreement": {"margin": 0.05, "all methods": {"on_each_member's_sign": {"agree": 5, "disagree": 0}, "on_each_pair's_order": {"agree": 8, "disagree": 1, "too_close_to_tell": 1}}, "r²SCAN+rVV10 against HSE06": {"on_each_member's_sign": {"agree": 5, "disagree": 0}, "on_each_pair's_order": {"agree": 8, "disagree": 0, "too_close_to_tell": 2}, "mean_difference": 0.346, "mean_absolute_difference_as_percent_of_the_mean_size": 3.7, "mean_absolute_difference_in_changes_between_members_as_percent_of_their_mean_size": 46.4}, "r²SCAN against HSE06": {"on_each_member's_sign": {"agree": 5, "disagree": 0}, "on_each_pair's_order": {"agree": 8, "disagree": 0, "too_close_to_tell": 2}, "mean_difference": 0.482, "mean_absolute_difference_as_percent_of_the_mean_size": 5.2, "mean_absolute_difference_in_changes_between_members_as_percent_of_their_mean_size": 41.4}, "PBEsol against HSE06": {"on_each_member's_sign": {"agree": 5, "disagree": 0}, "on_each_pair's_order": {"agree": 8, "disagree": 1, "too_close_to_tell": 1}, "mean_difference": 1.45, "mean_absolute_difference_as_percent_of_the_mean_size": 15.5, "mean_absolute_difference_in_changes_between_members_as_percent_of_their_mean_size": 103.7}, "LDA against HSE06": {"on_each_member's_sign": {"agree": 5, "disagree": 0}, "on_each_pair's_order": {"agree": 8, "disagree": 1, "too_close_to_tell": 1}, "mean_difference": 0.774, "mean_absolute_difference_as_percent_of_the_mean_size": 8.3, "mean_absolute_difference_in_changes_between_members_as_percent_of_their_mean_size": 94.9}}}, {"quantity": "the wurtzite phase's e33, in C/m²", "methods_and_checks": ["DFT, for one domain at 0 K, from structures that the learned potential PET-MAD proposed. Each functional has its own relaxations. Against measurements, the constants e of stress-free cells in r²SCAN+rVV10 had errors of +9 to +43% (3 values) in ZnO and its alloys."], "members": [{"member": "Mg", "r²SCAN+rVV10": 1.38, "r²SCAN": 1.32, "PBEsol": 1.3, "LDA": 1.37, "HSE06": 1.23}, {"member": "Be", "r²SCAN+rVV10": 1.21, "r²SCAN": 1.14, "PBEsol": 1.13, "LDA": 1.21, "HSE06": 1.02}, {"member": "Ca", "r²SCAN+rVV10": 1.65, "r²SCAN": 1.57, "PBEsol": 1.49, "LDA": 1.59, "HSE06": 1.43}, {"member": "Sr", "r²SCAN+rVV10": 1.35, "r²SCAN": 1.3, "PBEsol": 1.29, "LDA": 1.36, "HSE06": 1.23}, {"member": "Cd", "note": "Its own record lists a doubt. In PBEsol and LDA the wurtzite phase's gap is under 0.6 eV, where a functional's error in the gap can weigh heavily on the responses.", "r²SCAN+rVV10": 1.41, "r²SCAN": 1.34, "PBEsol": 1.31, "LDA": 1.39, "HSE06": 1.21}, {"member": "Mn", "note": "No value in r²SCAN+rVV10. Its gap is under 0.3 eV, so no response was calculated.", "HSE06": 1.17}, {"member": "Co", "note": "No value in r²SCAN+rVV10. Its gap is under 0.3 eV, so no response was calculated. Its own record lists a doubt. In the wurtzite phase the DFT code warned of lower_energy_magnetic_state.", "HSE06": 1.11}], "agreement": {"margin": 0.015, "all methods": {"on_each_member's_sign": {"agree": 5, "disagree": 0}, "on_each_pair's_order": {"agree": 7, "disagree": 2, "too_close_to_tell": 1}}, "r²SCAN+rVV10 against HSE06": {"on_each_member's_sign": {"agree": 5, "disagree": 0}, "on_each_pair's_order": {"agree": 7, "disagree": 2, "too_close_to_tell": 1}, "mean_difference": 0.176, "mean_absolute_difference_as_percent_of_the_mean_size": 14.4, "mean_absolute_difference_in_changes_between_members_as_percent_of_their_mean_size": 29.8}, "r²SCAN against HSE06": {"on_each_member's_sign": {"agree": 5, "disagree": 0}, "on_each_pair's_order": {"agree": 7, "disagree": 2, "too_close_to_tell": 1}, "mean_difference": 0.11, "mean_absolute_difference_as_percent_of_the_mean_size": 9.0, "mean_absolute_difference_in_changes_between_members_as_percent_of_their_mean_size": 21.4}, "PBEsol against HSE06": {"on_each_member's_sign": {"agree": 5, "disagree": 0}, "on_each_pair's_order": {"agree": 7, "disagree": 1, "too_close_to_tell": 2}, "mean_difference": 0.08, "mean_absolute_difference_as_percent_of_the_mean_size": 6.5, "mean_absolute_difference_in_changes_between_members_as_percent_of_their_mean_size": 16.7}, "LDA against HSE06": {"on_each_member's_sign": {"agree": 5, "disagree": 0}, "on_each_pair's_order": {"agree": 7, "disagree": 2, "too_close_to_tell": 1}, "mean_difference": 0.16, "mean_absolute_difference_as_percent_of_the_mean_size": 13.1, "mean_absolute_difference_in_changes_between_members_as_percent_of_their_mean_size": 19.0}}}, {"quantity": "the wurtzite phase's d33 with its plane clamped, in pm/V", "methods_and_checks": ["DFT, for one domain at 0 K, from structures that the learned potential PET-MAD proposed. Each functional has its own relaxations. Against measurements, the constants d of stress-free cells in r²SCAN+rVV10 had errors of +71 to +122% (2 values) in ZnO and its alloys."], "members": [{"member": "Mg", "r²SCAN+rVV10": 6.54, "r²SCAN": 6.28, "PBEsol": 6.38, "LDA": 6.13, "HSE06": 5.89}, {"member": "Be", "r²SCAN+rVV10": 4.95, "r²SCAN": 4.68, "PBEsol": 4.77, "LDA": 4.64, "HSE06": 4.27}, {"member": "Ca", "r²SCAN+rVV10": 10.65, "r²SCAN": 9.94, "PBEsol": 9.43, "LDA": 9.35, "HSE06": 8.82}, {"member": "Sr", "r²SCAN+rVV10": 8.33, "r²SCAN": 7.95, "PBEsol": 8.13, "LDA": 7.84, "HSE06": 7.46}, {"member": "Cd", "note": "Its own record lists a doubt. In PBEsol and LDA the wurtzite phase's gap is under 0.6 eV, where a functional's error in the gap can weigh heavily on the responses.", "r²SCAN+rVV10": 7.16, "r²SCAN": 6.85, "PBEsol": 6.81, "LDA": 6.54, "HSE06": 6.18}, {"member": "Mn", "note": "No value in r²SCAN+rVV10. Its gap is under 0.3 eV, so no response was calculated.", "HSE06": 5.73}, {"member": "Co", "note": "No value in r²SCAN+rVV10. Its gap is under 0.3 eV, so no response was calculated. Its own record lists a doubt. In the wurtzite phase the DFT code warned of lower_energy_magnetic_state.", "HSE06": 5.15}], "agreement": {"margin": 0.05, "all methods": {"on_each_member's_sign": {"agree": 5, "disagree": 0}, "on_each_pair's_order": {"agree": 10, "disagree": 0}}, "r²SCAN+rVV10 against HSE06": {"on_each_member's_sign": {"agree": 5, "disagree": 0}, "on_each_pair's_order": {"agree": 10, "disagree": 0}, "mean_difference": 1.0, "mean_absolute_difference_as_percent_of_the_mean_size": 15.4, "mean_absolute_difference_in_changes_between_members_as_percent_of_their_mean_size": 24.9}, "r²SCAN against HSE06": {"on_each_member's_sign": {"agree": 5, "disagree": 0}, "on_each_pair's_order": {"agree": 10, "disagree": 0}, "mean_difference": 0.616, "mean_absolute_difference_as_percent_of_the_mean_size": 9.4, "mean_absolute_difference_in_changes_between_members_as_percent_of_their_mean_size": 16.1}, "PBEsol against HSE06": {"on_each_member's_sign": {"agree": 5, "disagree": 0}, "on_each_pair's_order": {"agree": 10, "disagree": 0}, "mean_difference": 0.58, "mean_absolute_difference_as_percent_of_the_mean_size": 8.9, "mean_absolute_difference_in_changes_between_members_as_percent_of_their_mean_size": 4.6}, "LDA against HSE06": {"on_each_member's_sign": {"agree": 5, "disagree": 0}, "on_each_pair's_order": {"agree": 10, "disagree": 0}, "mean_difference": 0.376, "mean_absolute_difference_as_percent_of_the_mean_size": 5.8, "mean_absolute_difference_in_changes_between_members_as_percent_of_their_mean_size": 5.6}}}, {"quantity": "the wurtzite phase's thickness coupling kt², in %", "methods_and_checks": ["DFT, for one domain at 0 K, from structures that the learned potential PET-MAD proposed. Each functional has its own relaxations. This quantity wasn't checked against measurements in ZnO."], "members": [{"member": "Mg", "r²SCAN+rVV10": 10.4, "r²SCAN": 9.5, "PBEsol": 8.7, "LDA": 9.4, "HSE06": 8.8}, {"member": "Be", "r²SCAN+rVV10": 6.7, "r²SCAN": 5.9, "PBEsol": 5.6, "LDA": 6.2, "HSE06": 5.0}, {"member": "Ca", "r²SCAN+rVV10": 16.8, "r²SCAN": 15.0, "PBEsol": 13.0, "LDA": 14.3, "HSE06": 13.1}, {"member": "Sr", "r²SCAN+rVV10": 11.1, "r²SCAN": 10.1, "PBEsol": 9.6, "LDA": 10.2, "HSE06": 9.4}, {"member": "Cd", "note": "Its own record lists a doubt. In PBEsol and LDA the wurtzite phase's gap is under 0.6 eV, where a functional's error in the gap can weigh heavily on the responses.", "r²SCAN+rVV10": 10.0, "r²SCAN": 9.1, "PBEsol": 7.8, "LDA": 8.4, "HSE06": 8.2}, {"member": "Mn", "note": "No value in r²SCAN+rVV10. Its gap is under 0.3 eV, so no response was calculated.", "HSE06": 7.6}, {"member": "Co", "note": "No value in r²SCAN+rVV10. Its gap is under 0.3 eV, so no response was calculated. Its own record lists a doubt. In the wurtzite phase the DFT code warned of lower_energy_magnetic_state.", "HSE06": 6.8}], "agreement": {"margin": 0.15, "all methods": {"on_each_member's_sign": {"agree": 5, "disagree": 0}, "on_each_pair's_order": {"agree": 10, "disagree": 0}}, "r²SCAN+rVV10 against HSE06": {"on_each_member's_sign": {"agree": 5, "disagree": 0}, "on_each_pair's_order": {"agree": 10, "disagree": 0}, "mean_difference": 2.1, "mean_absolute_difference_as_percent_of_the_mean_size": 23.6, "mean_absolute_difference_in_changes_between_members_as_percent_of_their_mean_size": 24.7}, "r²SCAN against HSE06": {"on_each_member's_sign": {"agree": 5, "disagree": 0}, "on_each_pair's_order": {"agree": 10, "disagree": 0}, "mean_difference": 1.02, "mean_absolute_difference_as_percent_of_the_mean_size": 11.5, "mean_absolute_difference_in_changes_between_members_as_percent_of_their_mean_size": 14.9}, "PBEsol against HSE06": {"on_each_member's_sign": {"agree": 5, "disagree": 0}, "on_each_pair's_order": {"agree": 10, "disagree": 0}, "mean_difference": 0.04, "mean_absolute_difference_as_percent_of_the_mean_size": 3.1, "mean_absolute_difference_in_changes_between_members_as_percent_of_their_mean_size": 13.2}, "LDA against HSE06": {"on_each_member's_sign": {"agree": 5, "disagree": 0}, "on_each_pair's_order": {"agree": 10, "disagree": 0}, "mean_difference": 0.8, "mean_absolute_difference_as_percent_of_the_mean_size": 9.0, "mean_absolute_difference_in_changes_between_members_as_percent_of_their_mean_size": 14.9}}}, {"quantity": "the wurtzite phase's C33, in GPa", "methods_and_checks": ["DFT, for one domain at 0 K, from structures that the learned potential PET-MAD proposed. Each functional has its own relaxations. Against measurements, the stiffness of stress-free cells in r²SCAN+rVV10 had errors of −19 to +14% (5 values) in ZnO and its alloys."], "members": [{"member": "Mg", "r²SCAN+rVV10": 211.0, "r²SCAN": 210.0, "PBEsol": 204.0, "LDA": 223.0, "HSE06": 209.0}, {"member": "Be", "r²SCAN+rVV10": 246.0, "r²SCAN": 243.0, "PBEsol": 238.0, "LDA": 261.0, "HSE06": 239.0}, {"member": "Ca", "r²SCAN+rVV10": 155.0, "r²SCAN": 158.0, "PBEsol": 158.0, "LDA": 170.0, "HSE06": 162.0}, {"member": "Sr", "r²SCAN+rVV10": 163.0, "r²SCAN": 163.0, "PBEsol": 159.0, "LDA": 173.0, "HSE06": 165.0}, {"member": "Cd", "note": "Its own record lists a doubt. In PBEsol and LDA the wurtzite phase's gap is under 0.6 eV, where a functional's error in the gap can weigh heavily on the responses.", "r²SCAN+rVV10": 196.0, "r²SCAN": 195.0, "PBEsol": 193.0, "LDA": 212.0, "HSE06": 196.0}, {"member": "Mn", "note": "No value in r²SCAN+rVV10. Its gap is under 0.3 eV, so no response was calculated.", "HSE06": 205.0}, {"member": "Co", "note": "No value in r²SCAN+rVV10. Its gap is under 0.3 eV, so no response was calculated. Its own record lists a doubt. In the wurtzite phase the DFT code warned of lower_energy_magnetic_state.", "HSE06": 216.0}], "agreement": {"margin": 1.5, "all methods": {"on_each_member's_sign": {"agree": 5, "disagree": 0}, "on_each_pair's_order": {"agree": 9, "disagree": 0, "too_close_to_tell": 1}}, "r²SCAN+rVV10 against HSE06": {"on_each_member's_sign": {"agree": 5, "disagree": 0}, "on_each_pair's_order": {"agree": 10, "disagree": 0}, "mean_difference": 0.0, "mean_absolute_difference_as_percent_of_the_mean_size": 1.9, "mean_absolute_difference_in_changes_between_members_as_percent_of_their_mean_size": 16.2}, "r²SCAN against HSE06": {"on_each_member's_sign": {"agree": 5, "disagree": 0}, "on_each_pair's_order": {"agree": 10, "disagree": 0}, "mean_difference": -0.4, "mean_absolute_difference_as_percent_of_the_mean_size": 1.2, "mean_absolute_difference_in_changes_between_members_as_percent_of_their_mean_size": 9.6}, "PBEsol against HSE06": {"on_each_member's_sign": {"agree": 5, "disagree": 0}, "on_each_pair's_order": {"agree": 9, "disagree": 0, "too_close_to_tell": 1}, "mean_difference": -3.8, "mean_absolute_difference_as_percent_of_the_mean_size": 2.0, "mean_absolute_difference_in_changes_between_members_as_percent_of_their_mean_size": 6.1}, "LDA against HSE06": {"on_each_member's_sign": {"agree": 5, "disagree": 0}, "on_each_pair's_order": {"agree": 10, "disagree": 0}, "mean_difference": 13.6, "mean_absolute_difference_as_percent_of_the_mean_size": 7.0, "mean_absolute_difference_in_changes_between_members_as_percent_of_their_mean_size": 18.2}}}]}